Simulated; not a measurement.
{"formula": "V3PdAu", "space_group": "I4mm", "property": "magnetocrystalline anisotropy and orbital moments", "method": {"name": "r²SCAN with spin–orbit coupling, in the projected form, by second variation, summed by tetrahedra", "program": "dft", "known_error": "On 20 ferromagnetic metals in our tests, given their measured structures and orders, it had the measured easy direction for 16 and the anisotropy constant within a factor of two for 10, but another order can reverse its sign. r²SCAN has no unique form for spins that can tilt. On 60 random magnets with small cells, in the DFT code but with smearing, older PAW data and coarser k-meshes, the spin–orbit part in its multicollinear form, which we trust less, differed from the projected form's by a median of 21%, and had the other sign for 6. In the projected form, second variation came within 10% of self-consistent runs for 56 of the 58 of those that had both."}, "notes": ["In the calculated order, spins are opposed in all of the V1–V2 pairs at 2.81 Å and in all of the V1–V1 pairs at 3.06 Å. An element's sites are numbered as they come in the structure. The real crystal's pattern can be another.", "With so heavy an element, second variation can be a third off a self-consistent result.", "The anisotropy is for 0 K, and includes the dipolar energy. We haven't tested the orbital moments against measurements."], "caution": "The crystal's structure or ground state is in some doubt; see the notes after the results.", "values": {"anisotropy_constant_MJ_per_m3": 0.82, "anisotropy_energy_meV_per_magnetic_atom": 0.19, "easy_axis": "c", "hard_axis": "[110]", "direction_is_clear_of_the_k_point_error": true, "orbital_moments_μB": {"spins along c": {"V1": -0.015, "V2": -0.004, "Pd": 0.003}, "spins along [1 −1 0]": {"V1": -0.005, "V2": -0.001, "Pd": 0.0}}}, "structure": {"cell": {"a": 3.056, "c": 15.635}, "sites": [["V", "2a", 0, 0, 0], ["V", "2a", 0, 0, 0.1799], ["V", "2a", 0, 0, 0.5888], ["Pd", "2a", 0, 0, 0.775], ["Au", "2a", 0, 0, 0.3945]], "relaxed_in": "r²SCAN", "starting_structure": "a calculated one from the Open Quantum Materials Database"}, "ground_state": {"method": "r²SCAN", "program": "dft", "energy_above_hull_meV_per_atom": 0, "magnetic_order": "antiferromagnetic"}, "notes_on_the_results": {"notes": ["Spin–orbit coupling is added to the collinear state by second variation. In r²SCAN the spin moments within atomic spheres are V1 ±1.41, V2 ±1.24 μB.", "The easiest direction is c. Spins along [1 −1 0] cost 0.187 meV per magnetic atom more, and along [110], the hardest, 0.588. The barrier between the first two is K = 0.82 MJ/m³, to within about 0.08 from the k-points and how they are summed. The order has less symmetry than the crystal, and this is for the domain whose spins are reversed by the shortest step along [1 −1 1] and kept by that along [111].", "In meV per magnetic atom, the energy along [1 −1 0] less that along c is made of +0.218 from spin–orbit coupling in second variation with smearing, −0.034 from removing the smearing and +0.002 from the dipolar fields between the atoms (without a sample's shape). Half the change in each element's spin–orbit energy is V −0.006, Pd −0.035, Au +0.234. That splits what two elements cause together equally between them, and would add up to the first part if second order were exact.", "Orbital moments are means over a site's atoms, projected on orthogonalised (Löwdin) atomic orbitals, in second variation, and positive where parallel to the atom's spin.", "The dipolar part is summed over the spin density of the run without spin–orbit coupling. It leaves out each atom's field on itself, taking an atom to be all the points that lie nearest to it.", "In its projected form, r²SCAN sees the spin density only along the direction that is being tested, so a tilt of the spins away from that direction has no exchange field.", "The finest k-mesh has 7,776 points. The directions' energies are summed on it by tetrahedra, which have no smearing but converge more slowly with the k-mesh. The density, the spin and orbital moments and the elements' shares have a Gaussian smearing of 0.1 eV. The PAW data and the cutoff, of 462 eV, are the defaults of the DFT code.", "The remaining notes are on the crystal's structure and ground state.", "Only some starts reach its moments, and DFT often gives such a metal moments that the real one lacks, so this one's may not be real."]}, "run_times": {"this_property": ["r²SCAN single point (10 atoms, 288 k-points, spin-polarised): 30 s on 8 vCPUs (Intel Xeon).", "NumPy and SciPy, dipolar sum over the spin density: 4 s on 8 vCPUs (Intel Xeon).", "r²SCAN single point with force-theorem magnetic anisotropy, continued from the converged state, 2 runs (10 atoms, 288 k-points, spin-polarised): 6.1 min (2,304-point k-mesh for the non-self-consistent bands) and 19 min (7,776-point k-mesh for the non-self-consistent bands) on 8 vCPUs (Intel Xeon).", "Together these used 3.4 vCPU-hours."]}}